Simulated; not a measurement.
{"formula": "La6YRh4", "space_group": "P1", "property": "orbital make-up of the electronic states", "method": {"name": "r²SCAN, with Löwdin's projections of the states", "program": "our DFT code", "known_error": "In our tests on 61 crystals, our DFT code and VASP agreed within 0.05 eV on a centre and 1 point on a share nine times in ten, but another choice of orbitals often changes a share by 10 to 60% of itself, and typically moves a centre by 0.1 eV, or by 0.3 for an early metal's d and 0.7 for a metal's p."}, "notes": ["Our DFT code projects the states on free atoms' orbitals, made orthogonal by Löwdin's method, and our own script averages over energy, so counts and shares are approximate.", "A shell's centre is the mean energy of the middle 80% of its filled states, over all its element's atoms, and its marks are the means around their 10% and 90% points. Its count includes its share of the bonds, so a formally empty shell has one too.", "Energies are from the Fermi level, and states are counted down to −12 eV, or −17 for La 5d and Y 4d. A shell may have gaps between its marks, so its centre is a mean and needn't be a level. Weight in a distant band can pull a mark far out, and the centre too.", "Densities of states are of both spins, and are converged to about 5%, except beside narrow peaks and in dips. Those at the Fermi level are averaged over about 0.1 eV, so beside a steep edge they take in its tail.", "The rest of the states lies in shells that aren't named, such as most elements' outer s, or in no orbital, as between the atoms. Most metals' empty p shells aren't projected on, so their neighbours' counts and shares take in part of that weight.", "The d shells of La and Y are wide enough to take in part of the neighbours' states, so their weight in the filled states and at the Fermi level can be too high.", "The f shell of La is empty in the free atom, so its count is mixed in from other states, and its weight in the filled states and at the Fermi level depends much on the projection."], "structure": {"cell": {"a": 6.402, "b": 6.773, "c": 8.025, "alpha": 106.2, "beta": 101.63, "gamma": 106.58}, "sites": [["La", "1a", 0, 0, 0], ["La", "1a", -0.02, 0.8093, 0.382], ["La", "1a", 0.0275, 0.4449, 0.7412], ["La", "1a", 0.3407, 0.5982, 0.191], ["La", "1a", 0.4688, 0.1499, 0.7767], ["La", "1a", 0.6371, 0.1884, 0.2744], ["Y", "1a", 0.5315, 0.6149, 0.6397], ["Rh", "1a", 0.19, 0.2534, 0.3556], ["Rh", "1a", 0.4455, 0.8319, 0.9648], ["Rh", "1a", 0.7046, 0.9767, 0.553], ["Rh", "1a", 0.7312, 0.562, -0.0026]], "relaxed_in": "r²SCAN", "starting_structure": "a calculated one from the Alexandria database"}, "values": {"filled_shells": {"La 5d": {"electrons_per_atom": 2.2, "centre_eV": -1.86, "lower_mark_eV": -3.3, "upper_mark_eV": -0.3}, "La 4f": {"electrons_per_atom": 0.2, "centre_eV": -1.95, "lower_mark_eV": -3.1, "upper_mark_eV": -0.3}, "Y 4d": {"electrons_per_atom": 1.9, "centre_eV": -1.93, "lower_mark_eV": -3.3, "upper_mark_eV": -0.3}, "Rh 4d": {"electrons_per_atom": 8.3, "centre_eV": -2.61, "lower_mark_eV": -3.3, "upper_mark_eV": -1.8}}, "states_at_the_fermi_level_per_eV_per_atom": 0.82, "mean_states_per_eV_per_atom_in_ranges_from_the_fermi_level": {"−1.5 to 0 eV": 0.66, "−0.3 to 0 eV": 0.77, "0 to 0.3 eV": 0.9, "0 to 1.5 eV": 1.14}, "shares_at_the_fermi_level_percent": {"La 5d": 59, "Y 4d": 9, "Rh 4d": 9, "La 4f": 6, "the rest": 17}, "states_at_the_fermi_level_per_eV_per_atom_of_its_element": {"La 5d": 0.88, "La 4f": 0.088, "Y 4d": 0.84, "Rh 4d": 0.21}}, "ground_state": {"method": "r²SCAN", "program": "our DFT code", "energy_above_hull_meV_per_atom": 92, "magnetic_order": "none"}, "notes_on_the_results": {"notes": ["Within 1.5 eV of the Fermi level the density of states, per eV and atom and averaged over about 0.1 eV, is highest (1.63) at +1.45 eV. Within 1.5 eV of the Fermi level it is lowest (0.28) at the lower end of that range."]}, "run_times": {"this_property": ["Our DFT code, r²SCAN single point with density of states (11 atoms, 180 k-points, 1,089-point k-mesh for the density of states): 10 min on 16 vCPUs (Intel Xeon)."]}}